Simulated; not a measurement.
{"fragment": "MoOCl4", "formula": "MoOCl4", "covered_by": "Mo*, 24 in the cell, or 19.4 a nm²", "face": "tetragonal MoSi₂(112)", "about": "Part of a network of reactions for the thermal atomic layer deposition of MoSi2 on itself. The slab was cut from the crystal at rev-vdW-DF2's lattice (a = 3.215, c = 7.867 Å), and is 8.3 Å thick, with its lowest 57% of atoms held and Si outermost. In rev-vdW-DF2 it had the lowest surface energy of 19 endings of 9 low-index faces that aren't polar, each in its smallest cell, at chemical potentials midway between those of the film's equilibria with its two neighbouring solids. In rev-vdW-DF2's tests of this slab with Cl, CO and an adatom, a finer k-mesh than the energies' moved an energy of adsorption by up to 0.02 eV (1.8%), a wider cell (where the site was the same) by 0.03 eV (2.3%), and more held layers by 0.09 eV (7.4%), where the percentages are of those energies' mean size. Its outer atoms shift off their symmetric places, in patterns that lie within 0.02 eV a cell of one another. The film is taken to be this form of the crystal, though it may grow in another, or be amorphous.", "method": "Plane-wave PAW DFT in our DFT code. rev-vdW-DF2 made the structures and vibrations, from starts that learned potentials proposed, and r²SCAN+rVV10, optB88-vdW and RPBE are single points on those structures. optB88-vdW is close kin to rev-vdW-DF2, so their agreement shows little. RPBE has no dispersion, so it binds large fragments too weakly, to the slab and to each other. A star marks what is adsorbed. Energies are electronic, with no zero-point energy unless they say so. PET-MAD ran with D3 dispersion. The slab is Mo24Si60, with its lowest 48 atoms held, in a cell of 1.24 nm² by 27.5 Å, with a dipole correction. Its k-mesh is 2×2 shifted for structures and 3×3 for energies, which are extrapolated from a Gaussian smearing of 0.2 eV. Each energy had a search for lower electronic states. rev-vdW-DF2's also tested for a magnet, and the other methods have spin only where it found one. In a bond or a structure the slab's atoms are marked (s) and the layer's (l), and z is from the slab's highest atom under the layer alone. Atoms count as bonded within 1.22 times the sum of their covalent radii plus 0.1 Å, and hollows of different stacking aren't told apart. Wavenumbers are with the slab held still, so by the reduced mass the stretch of a bond to one of its atoms is too low, by up to about half where that atom is much the lighter. The layer is held still too, so the stretch of a heavy atom's bond to one of its light atoms can be several times too low. The layer serves as the surface. Its atoms stay near their places in the lowest arrangement found in which all touch the slab, and none of the slab's moves by over about 1.8 Å. Each energy is taken against that layer alone. Whatever the equation names is added to the whole layer. Whether such a layer would form, or last at a process's temperature, isn't tested here.", "the_layer_alone_in_rev-vdW-DF2": {"copies_by_their_bonds": {"Mo to 1 Si": 9, "Mo to 2 Mo and 5 Si": 6, "Mo to 1 Mo and 2 Si": 3, "Mo to 1 Mo and 3 Si": 3, "Mo to 2 Si": 3}, "contacts_of_bonding_length_between_copies": {"Mo–Mo": 73}}, "known_errors": ["Against 9 binding energies of H, O and small molecules on Ru, Rh and Ir, derived from measurements, the mean absolute error was 0.33 eV (29% of the mean size) in rev-vdW-DF2, 0.49 (43%) in r²SCAN+rVV10, 0.33 (29%) in optB88-vdW and 0.29 (25%) in RPBE. In rev-vdW-DF2, all of them were too strong. RPBE's error is mostly that of NH₃ and two alkanes, which it binds too weakly or not at all. In rev-vdW-DF2, 7 differences between them of over 0.2 eV (0.61 on average) were 25% off, and 100% had the right sign. So rev-vdW-DF2 missed our pass mark (0.2 eV and 25%, with differences under 50% off and 85% right in sign). Trends between faces are barely tested. No measured case had a halogen, a precursor or a large ligand, or was on Mo or a compound.", "In all 26 whole reactions that were checked against tabulated enthalpies (of metal halides, carbonyls and RuO₄), all four methods put the way from the gaseous precursor to the film too far uphill, by a mean 1.6 to 1.9 eV a molecule (47% to 57% of the mean size). Their spread doesn't show this error, and how it's shared among the steps is unknown.", "That check is of clean faces. Among spectators only two values were checked, water's binding among O on Ru and CO's barrier to burning among O on Rh (with 0.44 of a layer, against the measured 0.5), and the mean absolute error was 0.18 eV (20% of the mean size) in rev-vdW-DF2, 0.33 (37%) in r²SCAN+rVV10, 0.18 (21%) in optB88-vdW and 0.27 (30%) in RPBE. These are too few for a pass.", "A lower arrangement may exist. A fragment that is no step's reactant has seldom had such a start.", "Of 161 random states and tops on covered faces, a search twice as long from another seed found one lower by over 0.1 eV for 29 (18%), by 1.12 eV at most, and only a higher one for 25. It found one for 1 of the 2 that had none.", "In 14 random cases with no spin in the narrower cells, VASP's r²SCAN+rVV10 gave the saddles' heights over their two ends within 0.008 eV of this program's on average (1.0% of their mean size), and 0.04 eV at worst."], "search": "The learned potential PET-MAD relaxed 112 starts, and then 96 changes to the lowest. The starts brought the free molecule down onto the layer, and as that could bond its centre to the surface, 72 more were docked. Another learned potential relaxed the lowest again, with more starts. DFT relaxed 5 of the proposed structures.", "reaction": "MoOCl4(g) → MoOCl4*", "its_energy_eV": {"covered": {"r²SCAN+rVV10": -8.5, "optB88-vdW": -7.69, "RPBE": -5.84, "signs": "agree"}}, "in_rev-vdW-DF2": {"bonded": "Mo to 5 Mo; Cl to 2 Mo (×2); Cl to 1 Mo; O to 2 Mo", "bonds_to_the_slab_Å": {"Mo1–Mo(l)": [2.69, 2.85, 2.92, 3.13, 3.24], "Cl2–Mo(l)": [2.43, 2.62], "Cl4–Mo(l)": [2.38], "Cl5–Mo(l)": [2.45, 2.5], "O6–Mo(l)": [1.98, 2.1]}, "own_bonds_Å": {"Mo1–Cl2": 2.55, "Mo1–Cl3": 2.38, "Mo1–Cl4": 2.4, "Mo1–Cl5": 2.8, "Mo1–O6": 2.02}, "bader_charge_e": -1.99, "bader_charges_e": {"Mo1": 1.21, "Cl2": -0.56, "Cl3": -0.54, "Cl4": -0.49, "Cl5": -0.57, "O6": -1.04}, "work_function_eV": {"the_layer_alone": 4.26, "with_it": 5.28}, "wavenumbers_cm-1": "68 80 82 87 115 121 145 154 184 215 219 248 263 275 308 324 460 537", "structure_Å": "Mo1 0.00 0.00 4.05; Cl2 -2.40 0.21 4.88; Cl3 0.49 -0.74 6.26; Cl4 0.73 2.15 4.82; Cl5 -0.87 -2.66 4.05; O6 1.86 -0.64 3.59; Mo(l) -2.55 1.66 2.94; Mo(l) -0.05 2.45 2.60; Mo(l) -1.04 0.49 1.15; Mo(l) 1.33 -0.23 1.73; Mo(l) -2.28 -1.14 2.64; Mo(l) -1.19 -3.76 1.88; Mo(l) 3.57 -1.24 2.54"}, "notes": ["So that value says nothing of the layer's effect, and isn't given."], "doubts": ["Some of these results are doubtful; see the notes after them."], "notes_on_the_results": {"doubts": ["MoOCl4* moves distant atoms of the slab or the layer by up to 0.72 Å, so its energy may include a change of the face itself.", "In rev-vdW-DF2 4 of 5 starts of MoOCl4* didn't stay as they were. The lowest of those became MoOCl* + 3 Cl*, 1.18 eV below the given state, which may be short-lived.", "On PET-MAD 95 of 112 starts of MoOCl4* broke up, so it may split as it lands. Its state is only the lowest that stayed whole."]}, "run_times": ["a search for a fragment's layers with the learned potential PET-MAD (112 atoms): 2,851 s on 16 vCPUs (AMD EPYC).", "anneals by molecular dynamics, and relaxations with a learned potential, and not DFT (108 atoms): 99 s on one shared H100.", "relaxations with a learned potential, and not DFT, 2 runs (108 to 114 atoms): 1 to 55 s each on one shared H100.", "rev-vdW-DF2 relaxation of a slab in our DFT code, 10 runs (108 to 114 atoms): 120 to 2,752 s each on 16 vCPUs (AMD EPYC, Intel Xeon).", "rev-vdW-DF2 single point on a slab in our DFT code, with a search for lower electronic states, 4 runs (108 to 114 atoms): 69 to 444 s each on 16 vCPUs (AMD EPYC, Intel Xeon).", "a search for a fragment's poses with the learned potential PET-MAD (114 atoms): 3,701 s on 16 vCPUs (Intel Xeon).", "r²SCAN+rVV10 single point on a slab in our DFT code, with a search for lower electronic states, 2 runs (108 to 114 atoms): 256 to 308 s each on 16 vCPUs (AMD EPYC).", "optB88-vdW single point on a slab in our DFT code, with a search for lower electronic states, 2 runs (108 to 114 atoms): 100 to 135 s each on 16 vCPUs (Intel Xeon).", "RPBE single point on a slab in our DFT code, with a search for lower electronic states, 2 runs (108 to 114 atoms): 71 to 173 s each on 16 vCPUs (AMD EPYC, Intel Xeon).", "rev-vdW-DF2 force constants of an adsorbate by finite differences in our DFT code (114 atoms): 1,227 s on 16 vCPUs (Intel Xeon)."]}